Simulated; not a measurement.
{"material": "amorphous Si₇₇N₁₈C₅ at 2.630 g/cm³", "nominal_atomic_percent": {"C": 5.0, "N": 18.0, "Si": 77.0}, "how_its_cells_were_made": "Learned potentials (NEPs) cooled 6 melts of about 100 atoms (starting temperature 2700 to 3300 K) at 6 to 7.3 K/ps, at the stated density. Of several coolings of each, the amorphous one of lowest energy was annealed by the learned potential PET-MAD. The amorphous ones were 6 from NEP89. VASP, in r²SCAN+rVV10 without spin, then relaxed each glass's atoms at 0 K. Springs hindered gas molecules from forming while it was hot. The density is an input. So fast a quench leaves far more dangling bonds than a real film has, and the composition may really crystallise or unmix.", "cell": "Number 5 of 6. One cell's values scatter about the glass's.", "atoms_in_the_cell": {"C": 5, "N": 18, "Si": 77}, "structure": {"method": "A learned potential's quench, last relaxed in r²SCAN+rVV10 by our DFT code.", "cubic_cell_side_angstrom": 11.604, "positions_angstrom": {"C": [[6.42, 9.3, 4.78], [8.36, 9.79, 7.05], [9.22, 9.07, 4.63], [5.51, 9.38, 7.77], [9.96, 7.19, 7.03]], "N": [[10.06, 0.26, 8.24], [4.59, 7.35, 5.78], [7.79, 10.14, 9.54], [2.03, 8.36, 6.28], [5.48, 4.95, 6.91], [2.68, 5.66, 6.92], [7.31, 0.75, 7.84], [11.28, 9.69, 6.89], [5.05, 1.01, 6.03], [7.48, 7.35, 8.57], [7.39, 6.74, 5.81], [2.42, 6.44, 4.27], [8.29, 4.84, 7.69], [6.37, 3.22, 8.84], [7.18, 2.85, 6.12], [4.85, 1.03, 8.95], [7.77, 0.33, 5.09], [3.35, 2.96, 7.37]], "Si": [[7.7, 7.9, 4.55], [2.89, 9.86, 5.82], [7.81, 7.56, 11.59], [10.91, 7.29, 8.66], [1.4, 5.42, 11.09], [0.18, 7.3, 0.17], [1.05, 5.05, 7.18], [5.84, 1.45, 2.45], [9.98, 8.16, 10.65], [6.63, 6.58, 9.89], [8.3, 1.48, 10.94], [8.07, 3.24, 4.69], [0.91, 3.33, 0.15], [6.79, 3.56, 2.8], [4.36, 2.02, 0.7], [9.63, 4.87, 4.61], [9.83, 8.91, 6.4], [4.02, 1.36, 7.44], [4.33, 9.74, 1.93], [10.2, 9.35, 3.05], [2.14, 9.64, 9.26], [1.84, 0.41, 9.89], [4.95, 10.3, 11.26], [3.3, 5.17, 3.43], [9.18, 6.06, 2.67], [4.38, 9.19, 9.13], [0.37, 0.85, 1.76], [2.87, 2.86, 3.9], [3.16, 5.63, 1.2], [6.52, 4.31, 10.23], [6.43, 9.42, 2.89], [4.67, 4.23, 0.06], [8.47, 11.14, 8.24], [11.28, 11.41, 7.05], [8.43, 10.24, 1.56], [1.76, 8.96, 11.53], [8.29, 6.51, 7.29], [11.53, 5.15, 9.17], [8.92, 1.21, 4.04], [6.83, 3.95, 7.37], [4.07, 0.67, 10.47], [7.02, 7.13, 2.29], [0.91, 2.49, 5.11], [2.06, 11.55, 7.42], [0.91, 8.67, 7.59], [3.89, 4.61, 7.61], [10.01, 10.46, 11.22], [3.67, 7.83, 0.8], [10.85, 2.94, 1.75], [4.37, 1.1, 4.36], [0.6, 2.37, 9.56], [2.93, 6.96, 5.84], [9.52, 4.06, 8.71], [11.59, 4.06, 3.7], [2.28, 2.18, 1.72], [7.87, 10.25, 5.35], [7.21, 9.8, 11.16], [8.78, 4.07, 1.55], [11.1, 7.34, 2.34], [9.97, 1.73, 9.2], [8.04, 0.86, 1.79], [2.87, 10.76, 3.65], [11.0, 6.08, 5.93], [5.77, 6.11, 5.64], [0.71, 6.29, 3.99], [0.64, 11.03, 11.58], [0.43, 10.85, 3.39], [5.63, 5.48, 3.38], [3.43, 5.12, 9.88], [4.41, 7.2, 10.26], [8.62, 3.8, 10.91], [6.52, 1.52, 9.16], [5.06, 9.03, 6.06], [7.18, 9.04, 8.25], [11.08, 0.69, 4.89], [1.57, 2.83, 7.34], [6.8, 1.18, 6.25]]}}, "density": {"method": "It's an input.", "g_per_cm3": 2.63}, "pressure": {"method": "The static pressure at that density, in r²SCAN+rVV10 by our DFT code.", "known_error": "It was within 1.5 GPa of VASP's in 19 films. It depends on the quench, and isn't a prediction of a deposited film's stress.", "gpa": 2.8}, "thermal_conductivity": {"method": "Calculated by the harmonic theory of Allen and Feldman, in r²SCAN+rVV10 without spin, by our plane-wave PAW DFT code. That relaxed the cell's atoms again at its volume, to 0.003 eV/Å, and found its force constants by perturbation theory, at 500 eV and the k-point (¼, ¼, ¼). They were interpolated to 4×4×4 wavevectors. The long-ranged forces of the Born charges are left out in this cell, where the filled and empty levels at that k-point, which may be a defect's, lie within 0.5 eV, and the levels there are smeared by 0.05 eV. A mode's diffusivity sums its couplings to the others by the heat flux, and we gave that sum's delta function a Gaussian's standard deviation of 1.3 meV, which is four spacings of the lower half of the modes. The modes have Bose–Einstein statistics, and the structure is frozen at every temperature. Anharmonicity, the long free paths of sound waves, any electrons' heat and a film's interfaces are left out.", "known_error": "It failed its check, and can read far too low. For 17 films of silicon nitride, silicon and carbon at room temperature, it gave a median 0.7 of the measured value, and 0.4 to 1.0 for eight in ten. It told them apart no better than one constant does. Hydrogenated silicon came out at a third of the measured value, and a bulk diamond-like carbon at under a tenth. Three carbon films read 0.8 to 1.5 at room temperature, and 0.4 to 0.9 at 100 K.", "cautions": ["Some of these results are doubtful; see the notes after them."], "at_300_k_w_per_m_k": 0.895, "along_x_y_and_z_at_300_k_w_per_m_k": [0.993, 0.866, 0.824], "by_temperature_w_per_m_k": {"100 K": 0.465, "150 K": 0.656, "200 K": 0.774, "250 K": 0.847, "300 K": 0.895, "400 K": 0.949, "500 K": 0.978, "600 K": 0.995}, "notes_on_the_results": {"cautions": ["In this cell, halving or doubling the Gaussian changes the value at 100 K by 13%."]}}, "run_times": ["r²SCAN+rVV10 relaxation, perturbation theory and Allen–Feldman sums in our DFT code (100 atoms): 733 s on 16 vCPUs (AMD EPYC)."]}